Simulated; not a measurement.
{"formula": "CsMnP6O18", "space_group": "P-1", "property": "band gap", "method": {"name": "HSE06, without phonons or spin–orbit coupling", "program": "dft", "known_error": "In our tests on 44 magnetic insulators of 3d metals, HSE06 missed the measured gap, mostly an edge of absorption, by 0.7 eV on average, and was usually too wide."}, "notes": ["Coordinates of k are in the reciprocal axes of the conventional cell.", "The remaining notes are on the crystal's structure and ground state.", "r²SCAN+U can choose the wrong magnetic order, or give one to a crystal that really has none."], "structure": {"cell": {"a": 8.757, "b": 10.034, "c": 10.139, "alpha": 95.46, "beta": 102.16, "gamma": 107.3}, "sites": [["Cs", "2i", 0.0274, 0.7815, 0.0243], ["Mn", "2i", 0.0115, 0.7557, 0.4991], ["P", "2i", 0.21, 0.543, 0.4791], ["P", "2i", 0.2164, 0.0564, 0.4748], ["P", "2i", 0.2879, 0.7242, 0.7434], ["P", "2i", 0.2889, 0.2367, 0.7371], ["P", "2i", 0.3619, 0.1862, 0.2643], ["P", "2i", 0.3711, 0.6112, 0.262], ["O", "2i", 0.0707, 0.1079, 0.4273], ["O", "2i", 0.0832, 0.6127, 0.4242], ["O", "2i", 0.1329, 0.2702, 0.6731], ["O", "2i", 0.1475, 0.3837, 0.4431], ["O", "2i", 0.1627, 0.788, 0.6686], ["O", "2i", 0.1718, 0.8974, 0.4417], ["O", "2i", 0.2221, 0.0918, 0.1563], ["O", "2i", 0.268, 0.6852, 0.8748], ["O", "2i", 0.2689, 0.4704, 0.1709], ["O", "2i", 0.2745, 0.5867, 0.6371], ["O", "2i", 0.2925, 0.1048, 0.6331], ["O", "2i", 0.3048, 0.2077, 0.8761], ["O", "2i", 0.3209, 0.7311, 0.2194], ["O", "2i", 0.3612, 0.1235, 0.4103], ["O", "2i", 0.3635, 0.598, 0.4198], ["O", "2i", 0.3893, 0.3411, 0.3038], ["O", "2i", 0.4366, 0.3645, 0.7149], ["O", "2i", 0.4642, 0.8318, 0.7473]], "relaxed_in": "r²SCAN+U (U = 1.7 eV on Mn)", "starting_structure": "a calculated one from the Alexandria database"}, "values": {"band_gap_eV": 2.18, "gap_type": "direct", "valence_top_at": "zone-boundary point k = (0.5, 0, −0.5)", "conduction_bottom_at": "zone-boundary point k = (0.5, 0, −0.5)", "least_direct_gap_eV": 2.18, "sizes_of_the_largest_moments_within_atomic_spheres_μB": {"Mn": 2.6, "O": 0.41}}, "ground_state": {"method": "r²SCAN+U", "program": "dft", "energy_above_hull_meV_per_atom": 62, "band_gap_eV": 1.24, "magnetic_order": "ferromagnetic"}, "notes_on_the_results": {"notes": ["Both edges belong to the minority spin.", "The remaining notes are on the crystal's structure and ground state.", "The crystal's relaxation began in space group P-1 with 26 atoms in the primitive cell, and didn't keep that symmetry."]}, "run_times": {"this_property": ["HSE06 single point with band energies (52 atoms, 12 k-points, bands at 6 k-points, spin-polarised): 1.7 min on 32 vCPUs (Intel Xeon)."]}}